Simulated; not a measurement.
{"formula": "ZrFe2", "space_group": "Fd-3m", "property": "optical response and colour of a metal", "method": {"name": "r²SCAN", "program": "dft", "known_error": "In our tests on 21 metals, its reflectance near 633 nm missed the measured one by 4 percentage points in the median, but by 19 to 28 in copper, TiN and AuAl₂, and in an earlier test by 38 in VN."}, "notes": ["The spectrum is that of independent particles, without local fields or spin–orbit coupling. The free electrons' damping isn't calculated, but taken as 0.1 eV. The transitions between bands are smeared by 0.1 eV, and their lifetimes, which would smooth peaks and dips, are left out.", "A reflectance is a flat surface's at normal incidence, and the colour is that of its mirror reflection in daylight. They and ε are means over polarisations. The film is free-standing and has that mean ε, and the sunlight is AM1.5G. The sphere is far smaller than the wavelength, and a value for a range is a mean over photon energy. The dip is the lowest clear local minimum from 390 to 750 nm, and its place is only rough.", "These are the figures of the magnetic order that is given, and can change much with that order. The plasma energy and colour can be far off if the moments are false.", "The lowest plasmon is taken as the first energy at which ε₁ rises through zero with an ε₂ under 2, or under 5 if that zero is sharp. The strongest peak of energy loss can lie far higher. Over 8 eV ε₁ often grazes zero, so the plasmon can be many eV wide, and another zero could have counted. Its energy hasn't been tested against measurement.", "The remaining notes are on the crystal's structure and ground state.", "r²SCAN can give a metal moments that are too large, or that the real one lacks, and can choose the wrong order."], "values": {"unscreened_plasma_energy_of_free_electrons_eV": 3.79, "lowest_plasmon_eV": 17.38, "interband_onset_eV": null, "reflectance_percent": {"450 nm": 53, "550 nm": 59, "633 nm": 60, "650 nm": 61}, "permittivity_at_633_nm": {"ε1": -1.5, "ε2": 28}, "dip_in_reflectance": {"wavelength_nm": 400, "reflectance_percent": 48}, "interband_ε2": {"0.5 eV": 25, "0.75 eV": 27, "1 eV": 43, "1.25 eV": 36, "1.5 eV": 35, "2 eV": 27, "3 eV": 15, "5 eV": 11}, "plasmonic_quality_−ε1/ε2_at_633_nm": 0.06, "colour_CIELAB": {"L*": 81, "a*": -3, "b*": 5, "C*": 6}, "sunlight_absorbed_by_an_opaque_piece_percent": 41, "daylight_through_a_10_nm_film_percent": 17, "absorption_of_a_small_sphere_in_water_um2_per_um3": {"400 to 700 nm": 13, "700 to 1350 nm": 3.4}, "mean_interband_ε2_from_800_to_2500_nm": 34}, "structure": {"origin_choice": 2, "cell": {"a": 7.1}, "sites": [["Zr", "8a", 0.125, 0.125, 0.125], ["Fe", "16d", 0.5, 0.5, 0.5]], "relaxed_in": "r²SCAN", "starting_structure": "a measured one from the Crystallography Open Database"}, "ground_state": {"method": "r²SCAN", "program": "dft", "energy_above_hull_meV_per_atom": 0, "magnetic_order": "ferrimagnetic"}, "notes_on_the_results": {"notes": ["The mean ε₁ first rises through zero at 0.58 eV, but with an ε₂ of 33 that is too damped to count as a plasmon. The lowest zero that is sharp, or has little loss, is the plasmon at 17.38 eV.", "Up to 8 eV, the mean ε₂ of the transitions between bands has a local peak of 43 at 1.0 eV. It is already over 1 at 0.3 eV, the lowest energy that is looked at, so no onset is given. A clear window, in which it stays under 1 just above the plasmon, is looked for only where the plasmon lies under 5 eV.", "The absorption of a small sphere of it in water has no strong, clear peak between 0.5 and 5 eV, but rises to 50 μm² per μm³ by 5 eV. The sphere's plasmon needs ε₁ near −3.5 and a small ε₂."]}, "run_times": {"this_property": ["r²SCAN single point with independent-particle optics (6 atoms, 1,024 k-points, 58 empty bands, spin-polarised): 2.2 min on 4 vCPUs (AMD EPYC)."]}}